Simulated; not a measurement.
{"series": "As in place of In at the dislocations of InP", "what_changes": "the dislocation", "about": "These values are gathered from the members' own records, and the series may have further members that aren't given here. A pair of members is compared in the methods that have both. The methods disagree on it if two put it in opposite orders, each by more than any stated margin, and it's otherwise too close to tell if one is within that margin. Signs are counted likewise. A percentage is null where the mean size is within the margin. Agreement between methods doesn't show that they're right.", "quantities": [{"quantity": "the binding energy at the best place found, with the Fermi level at mid-gap unless a note says otherwise, in eV (positive for attraction)", "methods_and_checks": ["Plane-wave PAW DFT, on periodic arrays of dislocations 1 to 4 nm apart. r²SCAN relaxed the structures, and the other methods are single points. This kind of calculation missed its small check against measurements. In Si, r²SCAN binds neutral O 44% and neutral B 90% more strongly than measured, and neutral Au 53% more weakly, though measurements average over sites. A weaker check of sites, mostly against images of nitride alloys, passed with 9 of 10: in eight cases in GaN, AlN and diamond (four from one experiment) r²SCAN puts the solute on the observed side of the core, as its size alone would, and in GaN it picks the dislocation that gathers more Al, but not the one that gathers more Mg. Binding energies in other hosts, and the charge levels, are unchecked."], "members": [{"member": "30° Shockley partial (In core)", "note": "Its charge is +2 at the core and +1 in the perfect crystal. Its Fermi level is 65% of the way up the gap. Its record lists doubts.", "r²SCAN": 1.64, "HSE06": 1.77, "dielectric-dependent r²SCAN hybrid": 1.67}, {"member": "30° Shockley partial (P core)", "note": "Its charge is 0 at the core and +1 in the perfect crystal.", "r²SCAN": 0.74, "HSE06": 0.7, "dielectric-dependent r²SCAN hybrid": 0.75}, {"member": "90° Shockley partial (In core; double period)", "note": "Its charge is +2 at the core and +1 in the perfect crystal. Its Fermi level is 64% of the way up the gap. Its record lists doubts.", "r²SCAN": 1.8, "HSE06": 1.95, "dielectric-dependent r²SCAN hybrid": 1.85}, {"member": "90° Shockley partial (P core; double period)", "note": "Its charge is 0 at the core and +1 in the perfect crystal.", "r²SCAN": 1.04, "HSE06": 0.99, "dielectric-dependent r²SCAN hybrid": 1.05}, {"member": "perfect 60° dislocation (In core)", "note": "Its charge is 0 at the core and +1 in the perfect crystal.", "r²SCAN": 2.3, "HSE06": 2.28, "dielectric-dependent r²SCAN hybrid": 2.38}, {"member": "perfect 60° dislocation (P core)", "note": "Its charge is +2 at the core and +1 in the perfect crystal. Its Fermi level is 63% of the way up the gap. Its record lists doubts.", "r²SCAN": 1.7, "HSE06": 1.89, "dielectric-dependent r²SCAN hybrid": 1.76}, {"member": "Lomer edge dislocation (In core)", "note": "Its charge is +2 at the core and +1 in the perfect crystal. Its record lists doubts.", "r²SCAN": 2.27, "HSE06": 2.49, "dielectric-dependent r²SCAN hybrid": 2.4}, {"member": "Lomer edge dislocation (P core)", "note": "Its charge is 0 at the core and +1 in the perfect crystal. Its record lists doubts.", "r²SCAN": 0.91, "HSE06": 0.82, "dielectric-dependent r²SCAN hybrid": 0.9}, {"member": "perfect screw dislocation (glide set)", "note": "Its charge is +2 at the core and +1 in the perfect crystal.", "r²SCAN": 1.36, "HSE06": 1.56, "dielectric-dependent r²SCAN hybrid": 1.48}], "agreement": {"margin": 0.03, "all methods": {"on_each_member's_sign": {"agree": 9, "disagree": 0}, "on_each_pair's_order": {"agree": 35, "disagree": 0, "too_close_to_tell": 1}}, "HSE06 against r²SCAN": {"on_each_member's_sign": {"agree": 9, "disagree": 0}, "on_each_pair's_order": {"agree": 35, "disagree": 0, "too_close_to_tell": 1}, "mean_difference": 0.0767, "mean_absolute_difference_as_percent_of_the_mean_size": 7.9, "mean_absolute_difference_in_changes_between_members_as_percent_of_their_mean_size": 21.5}, "dielectric-dependent r²SCAN hybrid against r²SCAN": {"on_each_member's_sign": {"agree": 9, "disagree": 0}, "on_each_pair's_order": {"agree": 35, "disagree": 0, "too_close_to_tell": 1}, "mean_difference": 0.0533, "mean_absolute_difference_as_percent_of_the_mean_size": 3.6, "mean_absolute_difference_in_changes_between_members_as_percent_of_their_mean_size": 8.7}}}]}